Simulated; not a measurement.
{"formula": "Sr3Ni2Zn2As4", "space_group": "P-3m1", "property": "electric field gradients and quadrupole couplings", "method": {"name": "r²SCAN", "program": "our DFT code", "known_error": "In our tests on 74 crystals, none a known magnet or with a U, 83 quadrupole couplings lay typically 10% from the measured ones, but small ones can be far off, and in four salts with nearly degenerate d orbitals Fe's Mössbauer splittings were mostly 1.6 to 3 times too large."}, "notes": ["The gradients are for atoms at rest. Vzz is the tensor's principal value of largest size. A coupling is the size of eQVzz/h, for the isotope's tabulated quadrupole moment Q (Stone, IAEA, INDC(NDS)-0833, 2021). A site's number counts its element's sites in the structure's order.", "The gradient at Ni is less sure than the known error says. In our repeats of gradients over 0.3 × 10²¹ V/m² that passed our other checks, our DFT code's and VASP's sizes differed by over a quarter at 17 of 48 sites of Ni and 12 of 44 of Ir, against 4% of all others.", "The gradients are those of the magnetic state, whose order, uneven filling of the orbitals or slight distortion can give a site a gradient or an asymmetry that the structure's symmetry forbids. Where it makes a site's atoms differ, the largest is given. An NQR line leaves out the hyperfine field of that order, which would split it."], "caution": "Some of these results are doubtful; see the notes after them.", "structure": {"cell": {"a": 4.126, "c": 16.288}, "sites": [["Sr", "1a", 0, 0, 0], ["Sr", "2c", 0, 0, 0.2737], ["Ni", "2d", "1/3", "2/3", 0.1369], ["Zn", "2d", "1/3", "2/3", 0.5571], ["As", "2d", "1/3", "2/3", 0.3973], ["As", "2d", "1/3", "2/3", 0.8626]], "relaxed_in": "r²SCAN", "starting_structure": "a calculated one from the Alexandria database"}, "values": {"sites": {"Sr1": {"Vzz_1e21_V_per_m2": -3.36, "asymmetry": 0.0, "isotope": "87Sr", "quadrupole_coupling_size_MHz": 24.8, "highest_NQR_line_MHz": 4.13}, "Sr2": {"Vzz_1e21_V_per_m2": -2.58, "asymmetry": 0.0, "isotope": "87Sr", "quadrupole_coupling_size_MHz": 19.0, "highest_NQR_line_MHz": 3.17}, "Ni": {"Vzz_1e21_V_per_m2": 0.31, "asymmetry": 0.0, "isotope": "61Ni", "quadrupole_coupling_size_MHz": 1.22, "highest_NQR_line_MHz": 0.611}, "Zn": {"Vzz_1e21_V_per_m2": 1.79, "asymmetry": 0.0, "isotope": "67Zn", "quadrupole_coupling_size_MHz": 5.29, "highest_NQR_line_MHz": 1.59}, "As1": {"Vzz_1e21_V_per_m2": -0.31, "asymmetry": 0.0, "Vzz_axis": "along c (towards a neighbouring Zn)", "isotope": "75As", "quadrupole_coupling_size_MHz": 2.32, "highest_NQR_line_MHz": 1.16}, "As2": {"Vzz_1e21_V_per_m2": -3.35, "asymmetry": 0.0, "Vzz_axis": "along c", "isotope": "75As", "quadrupole_coupling_size_MHz": 25.2, "highest_NQR_line_MHz": 12.6}}}, "ground_state": {"method": "r²SCAN", "program": "our DFT code", "energy_above_hull_meV_per_atom": 57, "magnetic_order": "ferromagnetic", "kind_of_order_is_decided_in_this_method": false}, "notes_on_the_results": {"notes": ["By Löwdin's projections, As1's p orbital along the axis of Vzz holds 1.51 electrons, and the two across it 1.49 each on average; As2's p orbital along the axis of Vzz holds 1.40 electrons, and the two across it 1.30 each on average. These counts move charge from anions to cations, so they compare only between sites with like neighbours, and to about 0.03 electron. In our tests an imbalance of under 0.2 electron followed the gradient poorly.", "At Sr1, Sr2, Ni and Zn, a coarser mesh of k-points may change the gradient by up to a quarter, or by 0.04 × 10²¹ V/m² where it is small.", "The remaining notes are on the crystal's structure and ground state.", "The magnetic order is undecided, since the lowest states are too close to rank with confidence. DFT often gives a metal weak moments that the real one lacks, so this one's may not be real."]}, "run_times": {"this_property": ["Our DFT code, r²SCAN single point with electric field gradients, 2 runs (11 atoms, spin-polarised): 40 s (441 k-points) and 58 s (972 k-points) on 16 vCPUs (AMD EPYC).", "Our DFT code, r²SCAN single point (11 atoms, 450 k-points, spin-polarised): 46 s on 16 vCPUs (AMD EPYC).", "Together these used 38 vCPU-minutes."]}}